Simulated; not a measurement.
{"reaction": "ZnH(OEt) → ZnH + OEt", "what": "Loss of OEt from ethoxohydridozinc as a radical, in the gas", "ligands": {"OEt": "ethoxo"}, "about": "Each species is calculated as one uncharged molecule in vacuum, in its lowest form found, whatever its form in a real solid, liquid or vapour. Molecules are chosen to fill series, and some have never been made.", "series": ["Loss of OEt from MH(OEt) as a radical, in the gas", "Loss of X from ZnHX as a radical, in the gas", "Loss of OEt from Zn(OEt)Z as a radical, in the gas"], "method": {"program": "The DFT code, in Gaussian basis sets, with all electrons and scalar relativity (X2C).", "structures": "Shapes, conformers and spins were searched with the learned potential OrbMol-v2. The lowest few of each spin were then relaxed in PBE0-D3(BJ), which also gave the harmonic vibrations. That used x2c-TZVPPall on C and H, and the energies' basis on other atoms.", "energies": "Single points on those structures, each with a search for lower electronic states, in x2c-TZVPPall (quadruple zeta from K on) with added diffuse functions, and with no counterpoise correction. Open shells are unrestricted, and so is a singlet where that lowers it. Each species has the spin that is lowest in ωB97M-V, which is the main method. ωB97M(2) is a double hybrid.", "CCSD(T)": "On restricted Hartree–Fock orbitals, in x2c-TZVPPall, plus MP2's change on going to x2c-QZVPPall with added diffuse functions. Hf to Hg instead have cc-pwCVTZ-PP and cc-pwCVQZ-PP, with core potentials. The valence is correlated, with any shells just under it, and the rest is frozen. It isn't extrapolated to a complete basis.", "thermal_terms": "An ideal gas at 1 bar, of rigid rotors with PBE0-D3(BJ)'s unscaled harmonic vibrations. The entropy of modes under about 100 cm⁻¹ is damped by Grimme's formula. Only one conformer counts, so entropies and free energies of floppy molecules are rough. All the methods share these terms, and the spin–orbit shift.", "charges_and_bond_orders": "Intrinsic charges and spin populations come from the DFT code's own form of intrinsic atomic orbitals, and bond orders are Wiberg–Mayer indices in similar orbitals.", "spin_orbit_coupling": "Only degenerate radicals' first-order lowering is counted, from their PBE0 orbitals, or for a free atom from the DFT code's built-in PBE atom."}, "check_against_measurements": "This reaction counts as unchecked, as the check had too few cases like it. On 36 measured main-group bond enthalpies (nearly all to H, halogens or alkyls, and none of them to Ga or In), ωB97M-V is off by a mean of 10 kJ/mol (3.1%), and passes the marks that were set beforehand.", "check_of_the_search": "Of 139 random reactions that were searched again, with 2.5 times the effort and other random starts, 0 of 263 species and 2 of 32 saddles came out over 4 kJ/mol lower. The largest fall in a barrier was 41 kJ/mol (13%). The reaction enthalpies moved by a mean of 0.1 kJ/mol (0.04%). That leaves out 1 whose repeat hadn't ended.", "doubts": ["Some of these results are doubtful; see the notes after them."], "products_less_reactants": {"enthalpy_at_298_K_kJ_per_mol": {"ωB97M-V": 359.7, "PBE0-D3(BJ)": 341.9, "r²SCAN-D4": 345.3, "ωB97M(2)": 371.9, "CCSD(T)": 386.8}, "agreement": "The 5 values agree on its sign. They span 45 kJ/mol, or 12% of ωB97M-V's.", "its_parts_kJ_per_mol": {"ωB97M-V electronic energy": 376.5, "spin–orbit shift": 0.0, "PBE0-D3(BJ) zero-point energy": -21.4, "heating to 298 K": 4.6}, "PBE0-D3(BJ)_entropy_at_298_K_J_per_mol_K": 153, "ωB97M-V_Gibbs_energy_at_1_bar_kJ_per_mol": {"298 K": 314, "500 K": 282, "700 K": 249}, "D3(BJ)_dispersion's_part_of_PBE0's_value_kJ_per_mol": 5.6}, "the_broken_bond_in_PBE0-D3(BJ)": {"ligand": "OEt", "distances_Å": {"Zn–O": 1.762}, "bond_order": 0.38, "relaxed_force_constant_N_per_m": 345, "ligand's_intrinsic_charge_e": -0.76, "ligand's_Bader_charge_e": -0.64, "electronic_energy_to_part_the_unrelaxed_fragments_kJ_per_mol": 368, "their_relaxation_afterwards_kJ_per_mol": {"the rest": -6, "the ligand": -5}}, "ceilings_on_the_rate": {"method": "A rough ceiling, as no path was searched: the equilibrium constant, times the rate at which the two products would rejoin if every collision of hard spheres 5 Å across did so, and at most kT/h. A barrier to rejoining, a change of spin or the need to line up makes the real rate lower, perhaps by powers of ten. It's the forward rate alone, in the high-pressure limit, so a small molecule at a reactor's pressure can be far slower, and a surface far faster. The rates aren't checked against measurements, and an error of 10 kJ/mol changes one 8-fold at 300 °C. The methods share their entropies, whose error can be tenfold too, and isn't in the spread.", "200 °C": {"log10_of_the_rate_per_s": {"ωB97M-V": -21.7, "PBE0-D3(BJ)": -19.7, "r²SCAN-D4": -20.1, "ωB97M(2)": -23.1, "CCSD(T)": -24.7}, "spread_across_methods_in_powers_of_ten": 5.0, "in_ωB97M-V": {"set_by": "the products' parting", "ΔH_kJ_per_mol": 360, "log10_of_the_prefactor_of_exp(−ΔH/RT)_per_s": 18.0}}, "300 °C": {"log10_of_the_rate_per_s": {"ωB97M-V": -14.8, "PBE0-D3(BJ)": -13.1, "r²SCAN-D4": -13.5, "ωB97M(2)": -15.9, "CCSD(T)": -17.2}, "spread_across_methods_in_powers_of_ten": 4.1, "in_ωB97M-V": {"set_by": "the products' parting", "ΔH_kJ_per_mol": 360, "log10_of_the_prefactor_of_exp(−ΔH/RT)_per_s": 18.0}}, "400 °C": {"log10_of_the_rate_per_s": {"ωB97M-V": -9.9, "PBE0-D3(BJ)": -8.5, "r²SCAN-D4": -8.8, "ωB97M(2)": -10.8, "CCSD(T)": -12.0}, "spread_across_methods_in_powers_of_ten": 3.5, "in_ωB97M-V": {"set_by": "the products' parting", "ΔH_kJ_per_mol": 360, "log10_of_the_prefactor_of_exp(−ΔH/RT)_per_s": 18.0}}}, "species": [{"species": "ZnH(OEt)", "name": "ethoxohydridozinc", "formula": "C2H6OZn", "spin": "singlet", "starts_relaxed": {"by the learned potential": 32, "by DFT, until clearly higher": 3}, "in_PBE0-D3(BJ)": {"bonds_to_the_centre": [{"ligand": "H", "count": 1, "distances_Å": {"Zn–H": 1.495}, "bond_order": 0.68, "relaxed_force_constant_N_per_m": 244, "ligand's_intrinsic_charge_e": -0.44}, {"ligand": "OEt", "count": 1, "distances_Å": {"Zn–O": 1.762}, "bond_order": 0.38, "relaxed_force_constant_N_per_m": 345, "ligand's_intrinsic_charge_e": -0.76}], "angles_degrees": {"H–Zn–O": [175]}, "centre's_charge_e": {"intrinsic": 1.2, "Bader": 0.94}, "dipole_moment_D": 1.18, "highest_filled_level_eV": -7.25, "orbital_gap_eV": 6.89, "zero_point_energy_kJ_per_mol": 199.9, "entropy_at_298_K_J_per_mol_K": 330, "strongest_harmonic_infrared_bands_[cm⁻¹,km/mol]": [[484, 61], [513, 68], [1185, 206], [2043, 90], [2990, 91]], "atoms_Å": "Zn 0.000 0.000 0.000; H -0.856 -1.209 -0.200; C 1.390 1.969 -1.942; C 1.603 2.298 -0.479; O 0.997 1.396 0.400; H 1.884 2.696 -2.592; H 1.797 0.981 -2.180; H 0.323 1.975 -2.188; H 2.681 2.326 -0.271; H 1.219 3.307 -0.278"}}, {"species": "ZnH", "name": "zinc monohydride", "formula": "HZn", "spin": "doublet", "⟨S²⟩_in_ωB97M-V": 0.756, "starts_relaxed": {"by the learned potential": 8, "by DFT, until clearly higher": 1}, "in_PBE0-D3(BJ)": {"bonds_to_the_centre": [{"ligand": "H", "count": 1, "distances_Å": {"Zn–H": 1.599}, "bond_order": 0.59, "relaxed_force_constant_N_per_m": 145, "ligand's_intrinsic_charge_e": -0.54}], "centre's_charge_e": {"intrinsic": 0.54, "Bader": 0.32}, "centre's_intrinsic_spin_population": 0.54, "dipole_moment_D": 0.49, "highest_filled_level_eV": -5.47, "orbital_gap_eV": 3.16, "zero_point_energy_kJ_per_mol": 9.4, "entropy_at_298_K_J_per_mol_K": 204, "strongest_harmonic_infrared_bands_[cm⁻¹,km/mol]": [[1575, 178]], "atoms_Å": "Zn 0.000 0.000 0.000; H -1.233 0.413 0.929"}}, {"species": "OEt", "name": "ethoxyl radical", "formula": "C2H5O", "smiles": "CC[O]", "spin": "doublet", "⟨S²⟩_in_ωB97M-V": 0.754}], "notes_on_the_results": {"doubts": ["ωB97M-V's reaction energy is 27 kJ/mol below CCSD(T)'s 404 (both electronic), so the main value is unsure."]}, "run_times": ["search over shapes, conformers and spins, with the learned potential OrbMol-v2, 3 runs (2 to 10 atoms): 16 to 49 s each on 4 vCPUs (AMD EPYC).", "PBE0-D3(BJ) relaxations and vibrations, in the DFT code, 3 runs (2 to 10 atoms): 15 to 170 s each on 4 vCPUs (AMD EPYC).", "single points in four functionals, with PBE0's charges and bond orders, in the DFT code, 3 runs (2 to 10 atoms): 15 to 96 s each on 4 vCPUs (AMD EPYC).", "CCSD(T) in a triple-zeta basis, and MP2 in a quadruple-zeta one, in the DFT code, 2 runs (8 to 10 atoms): 27 to 65 s each on 8 vCPUs (AMD EPYC).", "CCSD(T) in a triple-zeta basis, and MP2 in a quadruple-zeta one, in the DFT code (2 atoms): 11 s on 4 vCPUs (AMD EPYC).", "PBE0-D3(BJ) single points of the two unrelaxed fragments, in the DFT code (8 atoms): 6 s on 4 vCPUs (AMD EPYC)."]}